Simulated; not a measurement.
{"formula": "Bi2O3", "space_group": "P31c", "property": "Seebeck coefficient against doping and temperature", "of": {"carriers": "electrons"}, "method": {"name": "Boltzmann equation at a constant relaxation time, on HSE06's bands with spin–orbit coupling, as our own script fitted them to its levels and r²SCAN's", "program": "The DFT code and BoltzTraP2 26.3.1"}, "notes": ["BoltzTraP2 interpolated the bands from 80 k-points that symmetry leaves distinct, and misses further points near the edges by about 2 meV.", "Each mass is that of one parabolic band with as many electrons and the same conductivity or Seebeck coefficient.", "The values without an axis are for grains of all orientations side by side.", "While one sign of carrier conducts, the coefficient depends on how the relaxation time changes with energy, and not on its length. The second set of values has scattering in proportion to the density of states, which in doped crystals missed measurements by more, nearly always falling short, and sometimes had the wrong sign.", "Doping only moves the Fermi level in the static crystal's bands, which is crude at 10²¹ per cm³. Phonon drag and polarons are left out, and whether the crystal can be so doped or so heated isn't calculated.", "The remaining notes are on the crystal's structure and ground state.", "With spin–orbit coupling a gap in r²SCAN is usually too narrow, so it needn't be nearer the real one than the gap without."], "caution": "Some of these results are doubtful; see the notes after them.", "values": {"net_doping_per_cm3": [1e+18, 1e+19, 1e+20, 1e+21], "seebeck_coefficient_microvolt_per_K": {"300 K": [-363, -176, -50, null], "600 K": [-454, -260, -102, -62], "900 K": [-519, -324, -156, -84]}, "seebeck_coefficient_with_scattering_by_density_of_states_microvolt_per_K": {"300 K": [-315, -134, -24, null], "600 K": [-400, -207, -46, 50], "900 K": [-450, -254, -76, 47]}, "seebeck_coefficient_by_axis_microvolt_per_K": {"a": {"300 K": [-364, -177, -53, null], "600 K": [-457, -263, -107, -57], "900 K": [-524, -329, -162, -81]}, "c": {"300 K": [-359, -173, -45, null], "600 K": [-447, -253, -89, -79], "900 K": [-506, -311, -141, -94]}}, "conductivity_over_relaxation_time_1e18_per_ohm_m_s": {"300 K": [0.075, 0.75, 6.7, null], "600 K": [0.071, 0.71, 6.3, 30], "900 K": [0.063, 0.62, 5.4, 27]}, "conductivity_over_relaxation_time_by_axis_1e18_per_ohm_m_s": {"a": {"300 K": [0.079, 0.79, 7.3, null], "600 K": [0.076, 0.76, 6.9, 35], "900 K": [0.069, 0.68, 6.1, 32]}, "c": {"300 K": [0.068, 0.66, 5.5, null], "600 K": [0.062, 0.6, 5.0, 19], "900 K": [0.052, 0.51, 4.2, 18]}}, "fermi_level_above_the_conduction_band_bottom_eV": {"300 K": [-0.04, 0.03, 0.2, null], "600 K": [-0.14, -0.02, 0.18, 0.49], "900 K": [-0.27, -0.09, 0.14, 0.46]}, "conductivity_mass_in_electron_masses": {"300 K": [0.37, 0.38, 0.42, null], "600 K": [0.39, 0.4, 0.45, 0.94], "900 K": [0.45, 0.45, 0.52, 1.0]}, "seebeck_mass_in_electron_masses": {"300 K": [0.36, 0.36, 0.37, null], "600 K": [0.37, 0.37, 0.4, 1.0], "900 K": [0.41, 0.41, 0.47, 0.97]}, "highest_power_factor_over_relaxation_time_1e10_W_per_m_K2_s": {"300 K": 3.4, "600 K": 11, "900 K": 19}, "doping_at_that_power_factor_per_cm3": {"300 K": 8e+20, "600 K": 1e+21, "900 K": 9e+20}, "seebeck_coefficient_at_that_power_factor_microvolt_per_K": {"300 K": -34, "600 K": -62, "900 K": -87}, "with_a_coefficient_of_at_least_100_microvolt_per_K": {"highest_power_factor_over_relaxation_time_1e10_W_per_m_K2_s": {"300 K": 2.4, "600 K": 6.7, "900 K": 18}, "doping_at_that_power_factor_per_cm3": {"300 K": 2e+19, "600 K": 6e+19, "900 K": 5e+20}, "seebeck_coefficient_at_that_power_factor_microvolt_per_K": {"300 K": -131, "600 K": -131, "900 K": -101}}, "gap_of_these_bands_eV": 2.51}, "structure": {"cell": {"a": 7.803, "c": 6.087}, "sites": [["Bi", "2b", "1/3", "2/3", 0], ["Bi", "6c", 0.1435, 0.3413, 0.4979], ["O", "6c", 0.0807, 0.4922, 0.8005], ["O", "6c", 0.116, 0.867, 0.1173]], "relaxed_in": "r²SCAN", "starting_structure": "a calculated one from the Materials Project"}, "ground_state": {"method": "r²SCAN", "program": "dft", "energy_above_hull_meV_per_atom": 35, "magnetic_order": "none"}, "notes_on_the_results": {"notes": ["The bands are r²SCAN's, corrected by a fit to HSE06's own levels at 34 k-points. Near the edges the fit misses a point that is left out of it by about 4 meV, on average.", "The bands have a gap of 2.51 eV, against a gap of 1.99 eV in r²SCAN with spin–orbit coupling.", "Within 0.3 eV of their bottom, the conduction bands have minima at Γ (one valley).", "A null Seebeck coefficient at one doping is where the Fermi level would lie over 0.5 eV beyond the gap, which wasn't calculated.", "The highest power factor is sought among the dopings of 10¹⁷ to 10²¹ per cm³ that give the coefficient the carriers' own sign, and leave the Fermi level within 0.5 eV of the gap. At 300 and 600 K it is still rising at one of those limits. At 300, 600 and 900 K its coefficient is under 100 μV/K in size, so the carriers' own conduction of heat would leave a poor thermoelectric.", "The remaining notes are on the crystal's structure and ground state.", "The crystal lies 35 meV per atom above another structure of this formula, a measured one (COD 1526458) in space group P2_1/c.", "Without spin–orbit coupling, a wide gap in r²SCAN of an oxide of Bi is typically within about 10% of the measured edge of absorption."], "on_the_method": {"known_error": "In our only tests with gaps over 1 eV in r²SCAN, on three oxides and TiCoSb, whose gaps reach 2.2 eV, it fell short of all 14 measured coefficients, typically by a third."}}, "run_times": {"this_property": ["r²SCAN+SOC single point with band energies, 5 runs (20 atoms, 36 k-points): from 20 s (bands at 4 k-points) to 96 s (bands at 65 k-points) on 16 vCPUs (AMD EPYC), summing to 3.7 min.", "Gaussian-process model of a hybrid's correction to the bands, 3 runs: 1 to 2 s each on 4 vCPUs (AMD EPYC), summing to 4 s.", "HSE06+SOC single point with band energies, 3 runs (20 atoms, 12 k-points, light settings): from 3.0 min (bands at 9 k-points) to 4.2 min (bands at 12 k-points) on 32 vCPUs (AMD EPYC), summing to 10 min.", "BoltzTraP2, band interpolation and Boltzmann transport (20 atoms, 24 bands, 80 irreducible k-points): 6 s on 4 vCPUs (AMD EPYC).", "BoltzTraP2, band interpolation and search for valleys (20 atoms, 24 bands, 80 irreducible k-points): 3 s on 4 vCPUs (AMD EPYC).", "Together these used 6.6 vCPU-hours."]}}